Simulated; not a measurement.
{"formula": "Mg5RhPd6", "space_group": "Immm", "property": "relaxed structure and formation energy", "method": {"name": "r²SCAN", "program": "dft", "known_error": "On alloys and other crystals with few anions or none in our tests, it missed measured formation enthalpies by 0.05 eV per atom and volumes by 1.5% on average. Its competing phases and elements may have used any of our builds. Put on one zero, their energies agreed within 0.13 meV per atom in nine of ten, but about one magnetic run in fifty ended in another state."}, "notes": ["A learned potential took the relaxation's first steps, and DFT finished it. No distortion of lower symmetry was looked for, except any that an order of spins or orbitals brings, so the crystal may be unstable against one.", "The hull is built from a list of measured and predicted phases of these elements, in the same method. Most of those were relaxed by a learned potential and then loosely by DFT, which in a few left the potential's cell as it was.", "In our tests the cohesive energies of 22 transition metals missed by 0.4 eV per atom on average, and a compound carries its elements' errors in proportion.", "The states at the Fermi level are averaged over about 0.1 eV.", "A label such as Mg1 counts that element's sites, in the structure's order.", "The formation energy is relative to hcp Mg, fcc Rh and fcc Pd (ferromagnetic in r²SCAN, unlike the real metal; the moments lower that metal by about 10 meV per Pd atom).", "Our list of phases has no other structure of this formula, so none was compared."], "values": {"formation_energy_eV_per_atom": -0.587, "energy_above_hull_meV_per_atom": 51, "cohesive_energy_eV_per_atom": 3.8, "band_gap_eV": 0.0, "states_at_fermi_level_per_eV_per_atom": 0.37, "unenhanced_sommerfeld_coefficient_mJ_per_K2_per_mol_of_atoms": 0.88, "density_g_per_cm3": 7.76, "volume_Å3_per_atom": 15.38, "magnetic_order": "none", "dimensions_of_bonding": 3, "is_polar": false, "nearest_neighbours_Å": {"Mg–Pd": 2.65, "Rh–Pd": 2.77}, "neighbours": {"Mg1": "8 Pd (4 at 2.66 and 4 at 2.68 Å) and 4 Mg at 3.02 Å [distorted cuboctahedron]", "Mg2": "8 Pd (2 at 2.65, 4 at 2.80 and 2 at 2.84 Å), 2 Rh at 2.81 Å and 2 Mg at 3.07 Å", "Mg3": "8 Pd at 2.70 Å and 4 Mg (2 at 3.02 and 2 at 3.07 Å)", "Rh": "8 Pd (4 at 2.77 and 4 at 2.83 Å) and 4 Mg at 2.81 Å [cuboctahedron]", "Pd1": "6 Mg (2 at 2.65, 2 at 2.66 and 2 at 2.70 Å), 2 Rh at 2.83 Å and 4 Pd at 2.98 Å", "Pd2": "7 Mg at 2.68 to 2.84 Å, 1 Rh at 2.77 Å and 4 Pd (2 at 2.95 and 2 at 2.98 Å)"}, "lowest_mixture_of_other_formulas": [{"formula": "Mg2Pd3", "space_group": "C2/m", "share_of_atoms": 0.677, "formation_energy_eV_per_atom": -0.652, "structure_is_by_analogy": true}, {"formula": "Mg3RhPd2", "space_group": "Cmmm", "share_of_atoms": 0.281, "formation_energy_eV_per_atom": -0.676, "structure_is_by_analogy": true}, {"formula": "MgRh7", "space_group": "Fm-3m", "share_of_atoms": 0.042, "formation_energy_eV_per_atom": -0.15, "structure_is_from": "Alexandria"}], "energy_above_that_mixture_meV_per_atom": 51}, "structure": {"cell": {"a": 4.226, "b": 6.987, "c": 12.502}, "sites": [["Mg", "2a", 0, 0, 0], ["Mg", "4i", 0, 0, 0.3514], ["Mg", "4j", 0.5, 0, 0.1731], ["Rh", "2d", 0.5, 0, 0.5], ["Pd", "4h", 0, 0.2696, 0.5], ["Pd", "8l", 0, 0.24, 0.1676]], "relaxed_in": "r²SCAN", "before_relaxation": {"source": "a calculated one from the Alexandria database", "space_group": "Immm", "cell": {"a": 4.237, "b": 7.111, "c": 12.589}, "sites": [["Mg", "2a", 0, 0, 0], ["Mg", "4i", 0, 0, 0.3519], ["Mg", "4j", 0.5, 0, 0.1736], ["Rh", "2d", 0.5, 0, 0.5], ["Pd", "4h", 0, 0.2701, 0.5], ["Pd", "8l", 0, 0.2396, 0.1676]]}}, "notes_on_the_results": {"notes": ["No lower state came from starting with parallel or opposed spins."]}, "run_times": {"relaxation_and_ground_state": ["The learned potential PET-MAD, first guess at the structure, which DFT may not use (12 atoms): 15 s on 4 vCPUs (Intel Xeon).", "r²SCAN single point, 8 runs (12 atoms): from 13 s (192 k-points, light settings) to 31 s (192 k-points, spin-polarised, light settings) on 4 vCPUs (Intel Xeon), summing to 3.1 min.", "r²SCAN single point, 4 runs (24 atoms, spin-polarised, light settings): from 20 s (96 k-points) to 25 s (144 k-points) on 16 vCPUs (AMD EPYC), summing to 92 s.", "r²SCAN relaxation (12 atoms, 243 k-points, 5 steps): 13 s on 16 vCPUs (AMD EPYC).", "r²SCAN single point with band energies (12 atoms, 240 k-points, bands at 192 k-points): 14 s on 16 vCPUs (AMD EPYC).", "Together these used 45 vCPU-minutes."]}}